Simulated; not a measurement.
{"formula": "LaBi3O4Cl4", "space_group": "Amm2", "property": "refractive index and optical absorption", "method": {"name": "r²SCAN by independent particles, moved to HSE06's gap, without excitons, local fields, phonons or spin–orbit coupling", "program": "dft", "known_error": "In our tests on 54 crystals with direct gaps over 1.2 eV, it missed the refractive index measured below the gap by 3% on average, while Abbe numbers were about a quarter too high, and absorption near the edge was often only half the measured."}, "notes": ["If p, d or f levels of Bi form a band edge, spin–orbit coupling mixes them, which can brighten a weak or forbidden transition, though not one that parity forbids, and can shrink the spread between polarisations. r²SCAN misplaces the f levels of La, so the transitions from or to them are unreliable.", "The onsets share the error of HSE06's gap. In our tests on 56 compounds of Tl, Pb or Bi, HSE06 without spin–orbit coupling missed the measured gap by 0.5 eV on average, and was usually too wide.", "Coordinates of k are in the reciprocal axes of the conventional cell.", "The remaining notes are on the crystal's structure and ground state.", "With spin–orbit coupling a gap in r²SCAN is usually too narrow, so it needn't be nearer the real one than the gap without."], "caution": "Some of these results are doubtful; see the notes after them.", "values": {"refractive_index_at_long_wavelengths": 2.23, "electronic_permittivity": 4.98, "refractive_index_at_589_nm": 2.3, "refractive_index_at_589_nm_by_polarisation": {"along a": 2.35, "along b": 2.35, "along c": 2.21}, "birefringence_at_long_wavelengths": 0.13, "birefringence_at_589_nm": 0.143, "abbe_number": 23, "onset_of_direct_absorption_at_1_per_μm_eV": 4.06, "onset_above_band_gap_eV": 0.41, "onset_of_direct_absorption_at_10_per_μm_eV": 5.13, "direct_absorption_at_589_nm_per_μm": 0, "efficiency_of_an_ideal_solar_cell_0.5_μm_thick_by_direct_absorption_percent": 0.1}, "structure": {"cell": {"a": 3.96, "b": 7.894, "c": 14.75}, "sites": [["La", "2a", 0, 0, 0], ["Bi", "2a", 0, 0, 0.4808], ["Bi", "4e", 0.5, 0.244, 0.8206], ["O", "2b", 0.5, 0, 0.402], ["O", "2b", 0.5, 0, 0.9033], ["O", "4d", 0, 0.2422, 0.4016], ["Cl", "2a", 0, 0, 0.2208], ["Cl", "2a", 0, 0, 0.7275], ["Cl", "4e", 0.5, 0.244, 0.0776]], "relaxed_in": "r²SCAN", "starting_structure": "a calculated one, made by putting other elements into a structure from the Materials Project or the Crystallography Open Database and relaxing it with the learned potential PET-OMat"}, "ground_state": {"method": "r²SCAN", "program": "dft", "energy_above_hull_meV_per_atom": 5, "magnetic_order": "none"}, "notes_on_the_results": {"notes": ["Every transition is moved up by 0.56 eV, which makes the least direct gap 3.70 eV, as in HSE06. The band gap in HSE06 is 3.66 eV, and without phonons nothing is absorbed between the two.", "The transition across r²SCAN's least direct gap, at the zone-boundary point k = (0, 0, 1), is forbidden or nearly so: its Kane energy 2|p|²/m is under 0.01 eV. The first transition at that point whose mean Kane energy is 1 eV or more lies 0.31 eV higher.", "Direct absorption that is under 1 per μm, but can still matter in a thick piece, begins at the least direct gap of 3.70 eV.", "Some polarisation reaches 1 per μm at 3.88 eV, and at 4.40 eV all of them do, a spread of 0.53 eV. By axis, it is first reached at 4.35 eV along a, 4.40 eV along b and 3.88 eV along c.", "Up to 11 eV, the mean ε₂, smoothed by 0.1 eV, has a peak of 10 at 6.0 eV.", "Spin–orbit coupling, which is left out, narrows the least direct gap by 0.43 eV, and may move the onsets by as much.", "The remaining notes are on the crystal's structure and ground state.", "Without spin–orbit coupling, a wide gap in r²SCAN of an oxide of Bi is typically within about 10% of the measured edge of absorption."]}, "run_times": {"this_property": ["HSE06 single point with band energies (12 atoms, 32 k-points, bands at 2 k-points): 21 s on 16 vCPUs (AMD EPYC).", "r²SCAN single point with independent-particle optics (12 atoms, 72 k-points, 112 bands, k·p interpolation between the k-points): 60 s on 4 vCPUs (AMD EPYC).", "r²SCAN single point with independent-particle optics (12 atoms, 72 k-points, 1 k-point for the optics, 34 empty bands): 25 s on 4 vCPUs (AMD EPYC).", "Together these used 11 vCPU-minutes."]}}